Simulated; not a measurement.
{"formula": "BaCa4Rh", "space_group": "C2/c", "property": "electric field gradients and quadrupole couplings", "method": {"name": "r²SCAN", "program": "dft", "known_error": "These runs use the DFT code's usual PAW data, as the ground state did."}, "notes": ["The gradients are for atoms at rest. Vzz is the tensor's principal value of largest size. A coupling is the size of eQVzz/h, for the isotope's tabulated quadrupole moment Q (Stone, IAEA, INDC(NDS)-0833, 2021). A site's number counts its element's sites in the structure's order.", "The gradients are those of the magnetic state, whose order, uneven filling of the orbitals or slight distortion can give a site a gradient or an asymmetry that the structure's symmetry forbids. Where it makes a site's atoms differ, the largest is given. An NQR line leaves out the hyperfine field of that order, which would split it."], "caution": "Some of these results are doubtful; see the notes after them.", "values": {"sites": {"Ba": {"Vzz_1e21_V_per_m2": 5.27, "asymmetry": 0.14, "isotope": "137Ba", "quadrupole_coupling_size_MHz": 30.1, "highest_NQR_line_MHz": 15.1}, "Ca1": {"Vzz_1e21_V_per_m2": -2.26, "asymmetry": 0.2, "isotope": "43Ca", "quadrupole_coupling_size_MHz": 2.23, "highest_NQR_line_MHz": 0.475}, "Ca2": {"Vzz_1e21_V_per_m2": -3.59, "asymmetry": 0.16, "isotope": "43Ca", "quadrupole_coupling_size_MHz": 3.54, "highest_NQR_line_MHz": 0.757}, "Rh": {"Vzz_1e21_V_per_m2": -3.98, "asymmetry": 0.68}}}, "structure": {"cell": {"a": 17.738, "b": 6.984, "c": 7.951, "beta": 105.73}, "sites": [["Ba", "4e", 0, 0.0689, 0.25], ["Ca", "8f", 0.1063, 0.4233, 0.9534], ["Ca", "8f", 0.2094, 0.0776, 0.6675], ["Rh", "4c", 0.25, 0.25, 0]], "relaxed_in": "r²SCAN", "starting_structure": "a calculated one from the Alexandria database"}, "ground_state": {"method": "r²SCAN", "program": "dft", "energy_above_hull_meV_per_atom": null, "magnetic_order": "ferromagnetic", "kind_of_order_is_decided_in_this_method": false}, "notes_on_the_results": {"notes": ["At Ca1, Ca2 and Rh, a coarser mesh of k-points may change the gradient by up to a quarter, or by 0.04 × 10²¹ V/m² where it is small.", "The remaining notes are on the crystal's structure and ground state.", "The magnetic order is undecided, since the lowest states are too close to rank with confidence. DFT often gives a metal weak moments that the real one lacks, so this one's may not be real.", "We don't give the energy above the hull, which is in doubt."]}, "run_times": {"this_property": ["r²SCAN single point with electric field gradients (12 atoms, 420 k-points, spin-polarised): 9.6 min on 16 vCPUs (Intel Xeon).", "r²SCAN single point with electric field gradients on a coarser k-mesh as a check (12 atoms, 243 k-points, spin-polarised): 3.5 min on 16 vCPUs (Intel Xeon).", "Together these used 3.5 vCPU-hours."]}}